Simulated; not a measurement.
{"formula": "Co5Pd", "space_group": "C2/m", "property": "electric field gradients and quadrupole couplings", "method": {"name": "r²SCAN", "program": "our DFT code", "known_error": "In our tests on 74 crystals, none a known magnet or with a U, 83 quadrupole couplings lay typically 10% from the measured ones, but small ones can be far off, and in four salts with nearly degenerate d orbitals Fe's Mössbauer splittings were mostly 1.6 to 3 times too large."}, "notes": ["The gradients are for atoms at rest. Vzz is the tensor's principal value of largest size. A coupling is the size of eQVzz/h, for the isotope's tabulated quadrupole moment Q (Stone, IAEA, INDC(NDS)-0833, 2021). A site's number counts its element's sites in the structure's order.", "The gradient at Pd is what is left of large parts that cancel. In our repeats of gradients over 0.3 × 10²¹ V/m² that passed our other checks, our DFT code's and VASP's sizes differed by over a quarter at 3 of 36 sites of Pd and 12 of 55 of Pt.", "The gradients are those of the magnetic state, whose order, uneven filling of the orbitals or slight distortion can give a site a gradient or an asymmetry that the structure's symmetry forbids. Where it makes a site's atoms differ, the largest is given. An NQR line leaves out the hyperfine field of that order, which would split it.", "The remaining notes are on the crystal's structure and ground state.", "r²SCAN puts the magnetic metals Cr, Fe and Co too low in energy beside many of their compounds, so one that has been made can seem unstable, most of all where that element is among its competing phases.", "r²SCAN can give a metal moments that are too large, or that the real one lacks, and can choose the wrong order."], "caution": "Some of these results are doubtful; see the notes after them.", "values": {"sites": {"Co1": {"Vzz_1e21_V_per_m2": -0.56, "asymmetry": 0.8, "Vzz_axis": "at 31° to its shortest bond (to Co)", "isotope": "59Co", "quadrupole_coupling_size_MHz": 5.66, "highest_NQR_line_MHz": 1.13}, "Co2": {"Vzz_1e21_V_per_m2": -0.62, "asymmetry": 0.59, "Vzz_axis": "at 80° to its shortest bond (to Co)", "isotope": "59Co", "quadrupole_coupling_size_MHz": 6.29, "highest_NQR_line_MHz": 1.3}, "Co3": {"Vzz_1e21_V_per_m2": 0.14, "asymmetry": 0.28, "Vzz_axis": "along its bonds to Co and Pd", "isotope": "59Co", "quadrupole_coupling_size_MHz": 1.46, "highest_NQR_line_MHz": 0.311}, "Pd": {"Vzz_1e21_V_per_m2": 1.95, "asymmetry": 0.85, "isotope": "105Pd", "quadrupole_coupling_size_MHz": 31.1, "highest_NQR_line_MHz": 8.44}}}, "structure": {"cell": {"a": 8.41, "b": 2.547, "c": 7.155, "beta": 114.87}, "sites": [["Co", "2a", 0, 0, 0], ["Co", "4i", 0.3307, 0, 0.1548], ["Co", "4i", 0.3356, 0, 0.6825], ["Pd", "2c", 0, 0, 0.5]], "relaxed_in": "r²SCAN", "starting_structure": "a calculated one from the Alexandria database"}, "ground_state": {"method": "r²SCAN", "program": "our DFT code", "energy_above_hull_meV_per_atom": 68, "magnetic_order": "ferromagnetic"}, "notes_on_the_results": {"notes": ["At Co3, a coarser mesh of k-points changes the gradient by 10%.", "By Löwdin's projections, Co1's d orbitals hold 7.76 electrons, and dxy + dx²−y² − (dxz + dyz)/2 − dz² is −0.01, with z along the axis of Vzz; Co2's d orbitals hold 7.74 electrons, and dxy + dx²−y² − (dxz + dyz)/2 − dz² is −0.02, with z along the axis of Vzz; Co3's d orbitals hold 7.72 electrons, and dxy + dx²−y² − (dxz + dyz)/2 − dz² is +0.01, with z along the axis of Vzz. These counts move charge from anions to cations, so they compare only between sites with like neighbours, and to about 0.03 electron. A positive imbalance makes Vzz more positive, but uneven p orbitals, which aren't counted, often outweigh it.", "At Pd, a coarser mesh of k-points may change the gradient by up to a quarter, or by 0.04 × 10²¹ V/m² where it is small.", "Where the asymmetry is near 1, Vzz's sign and axis say little."]}, "run_times": {"this_property": ["Our DFT code, r²SCAN single point with electric field gradients, 2 runs (6 atoms, spin-polarised): 1.7 min (2,904 k-points) and 3.5 min (6,000 k-points) on 16 vCPUs (AMD EPYC).", "Our DFT code, r²SCAN single point (6 atoms, 1,458 k-points, spin-polarised): 63 s on 16 vCPUs (AMD EPYC).", "Together these used 99 vCPU-minutes."]}}